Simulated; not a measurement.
{"formula": "La3Ga5SnO14", "space_group": "P321", "property": "infrared spectrum", "method": {"name": "r²SCAN, from the harmonic vibrations at Γ and the Born charges", "program": "dft", "known_error": "In our tests of r²SCAN on 200 measured infrared and Raman lines of 41 crystals, half of the frequencies were within 1.6% and nine in ten within 7%, soft ones worst, but no intensity was compared with a measurement."}, "notes": ["By symmetry, the optical modes are 10A1, seen in Raman spectra alone; 12A2, seen in infrared spectra alone; and 22E, seen in both Raman and infrared spectra.", "Only a few kinds of bond are examined in naming a mode's motion, so it may also stretch others.", "The lines are at their harmonic, transverse frequencies, and a negative one is imaginary. Stability away from Γ wasn't calculated. Intensities are areas, averaged over directions and for a mole of the formula as it's written. A relative one has the largest as 100, and is null where symmetry forbids the line. Brackets give the direction of the field that is absorbed. Only the main shares of the kinetic energy are given.", "The values leave out spin–orbit coupling.", "The remaining notes are on the crystal's structure and ground state.", "The gap in r²SCAN is typically 20 to 30% too narrow, by our tests."], "caution": "Some of these results are doubtful; see the notes after them.", "structure": {"cell": {"a": 8.281, "c": 5.167}, "sites": [["La", "3e", 0.4279, 0, 0], ["Ga", "2d", "1/3", "2/3", 0.4697], ["Ga", "3f", 0.7558, 0, 0.5], ["Sn", "1a", 0, 0, 0], ["O", "2d", "1/3", "2/3", 0.8191], ["O", "6g", 0.0828, 0.2266, 0.7585], ["O", "6g", 0.147, 0.6886, 0.3049]], "relaxed_in": "r²SCAN", "starting_structure": "a measured one from the Crystallography Open Database"}, "values": {"infrared_active_lines": 34, "strongest_line_cm-1": 235, "its_intensity_km_per_mol": 1777, "total_intensity_km_per_mol": 15910, "highest_polar_longitudinal_frequency_cm-1": 749, "lines": [{"frequency_cm-1": -20, "symmetry": "A2 (∥ c)", "relative_intensity": 14, "raman_active": false, "kinetic_energy": "O 64%, La 27%"}, {"frequency_cm-1": 88, "symmetry": "E (⊥ c)", "relative_intensity": 8, "raman_active": true, "kinetic_energy": "La 68%, Ga 21%"}, {"frequency_cm-1": 95, "symmetry": "E (⊥ c)", "relative_intensity": 12, "raman_active": true, "kinetic_energy": "La 45%, Ga 28%"}, {"frequency_cm-1": 102, "symmetry": "E (⊥ c)", "relative_intensity": 16, "raman_active": true, "kinetic_energy": "La 42%, Ga 27%, O 26%"}, {"frequency_cm-1": 103, "symmetry": "A2 (∥ c)", "relative_intensity": 5, "raman_active": false, "kinetic_energy": "O 38%, Sn 30%, Ga 23%"}, {"frequency_cm-1": 116, "symmetry": "E (⊥ c)", "relative_intensity": 12, "raman_active": true, "kinetic_energy": "Ga 41%, La 38%, O 21%"}, {"frequency_cm-1": 116, "symmetry": "A1", "relative_intensity": null, "raman_active": true, "kinetic_energy": "La 87%"}, {"frequency_cm-1": 142, "symmetry": "A2 (∥ c)", "relative_intensity": 1, "raman_active": false, "kinetic_energy": "La 72%, Ga 22%"}, {"frequency_cm-1": 153, "symmetry": "E (⊥ c)", "relative_intensity": 25, "raman_active": true, "kinetic_energy": "O 52%, Ga 18%, Sn 17%"}, {"frequency_cm-1": 172, "symmetry": "A1", "relative_intensity": null, "raman_active": true, "kinetic_energy": "Ga 69%, O 31%"}, {"frequency_cm-1": 175, "symmetry": "E (⊥ c)", "relative_intensity": 20, "raman_active": true, "kinetic_energy": "Ga 44%, O 38%, La 17%"}, {"frequency_cm-1": 176, "symmetry": "A2 (∥ c)", "relative_intensity": 14, "raman_active": false, "kinetic_energy": "Ga 45%, O 45%"}, {"frequency_cm-1": 193, "symmetry": "E (⊥ c)", "relative_intensity": 4, "raman_active": true, "kinetic_energy": "O 40%, La 23%, Ga 20%"}, {"frequency_cm-1": 202, "symmetry": "A2 (∥ c)", "relative_intensity": 3, "raman_active": false, "kinetic_energy": "Ga 44%, O 29%, La 25%"}, {"frequency_cm-1": 204, "symmetry": "A1", "relative_intensity": null, "raman_active": true, "kinetic_energy": "Ga 59%, O 31%"}, {"frequency_cm-1": 229, "symmetry": "E (⊥ c)", "relative_intensity": 7, "raman_active": true, "kinetic_energy": "O 58%, Ga 39%"}, {"frequency_cm-1": 235, "symmetry": "E (⊥ c)", "relative_intensity": 100, "raman_active": true, "kinetic_energy": "O 58%, Ga 40%"}, {"frequency_cm-1": 243, "symmetry": "A1", "relative_intensity": null, "raman_active": true, "kinetic_energy": "O 95%"}, {"frequency_cm-1": 265, "symmetry": "E (⊥ c)", "relative_intensity": 8, "raman_active": true, "kinetic_energy": "Ga 46%, O 34%, Sn 18%"}, {"frequency_cm-1": 269, "symmetry": "A2 (∥ c)", "relative_intensity": 0, "raman_active": false, "kinetic_energy": "Ga 40%, O 35%, La 16%"}, {"frequency_cm-1": 280, "symmetry": "E (⊥ c)", "relative_intensity": 5, "raman_active": true, "kinetic_energy": "O 60%, Ga 35%"}, {"frequency_cm-1": 305, "symmetry": "E (⊥ c)", "relative_intensity": 1, "raman_active": true, "kinetic_energy": "O 89%"}, {"frequency_cm-1": 309, "symmetry": "E (⊥ c)", "relative_intensity": 26, "raman_active": true, "kinetic_energy": "O 77%, Ga 18%"}, {"frequency_cm-1": 311, "symmetry": "A2 (∥ c)", "relative_intensity": 30, "raman_active": false, "kinetic_energy": "Sn 35%, O 32%, Ga 24%"}, {"frequency_cm-1": 337, "symmetry": "A1", "relative_intensity": null, "raman_active": true, "kinetic_energy": "O 76%, Ga 22%"}, {"frequency_cm-1": 346, "symmetry": "E (⊥ c)", "relative_intensity": 66, "raman_active": true, "kinetic_energy": "O 90%"}, {"frequency_cm-1": 429, "symmetry": "E (⊥ c)", "relative_intensity": 12, "raman_active": true, "kinetic_energy": "O 94%"}, {"frequency_cm-1": 463, "symmetry": "E (⊥ c)", "relative_intensity": 42, "raman_active": true, "kinetic_energy": "O 80%, Ga 16%"}, {"frequency_cm-1": 488, "symmetry": "A2 (∥ c)", "relative_intensity": 94, "raman_active": false, "kinetic_energy": "O 80%, Ga 19%"}, {"frequency_cm-1": 489, "symmetry": "E (⊥ c)", "relative_intensity": 50, "raman_active": true, "kinetic_energy": "O 86%", "motion": "stretches Ga–O"}, {"frequency_cm-1": 506, "symmetry": "A1", "relative_intensity": null, "raman_active": true, "kinetic_energy": "O 81%, Ga 19%", "motion": "stretches Ga–O"}, {"frequency_cm-1": 510, "symmetry": "A2 (∥ c)", "relative_intensity": 46, "raman_active": false, "kinetic_energy": "O 84%"}, {"frequency_cm-1": 545, "symmetry": "E (⊥ c)", "relative_intensity": 20, "raman_active": true, "kinetic_energy": "O 88%"}, {"frequency_cm-1": 567, "symmetry": "A1", "relative_intensity": null, "raman_active": true, "kinetic_energy": "O 98%"}, {"frequency_cm-1": 594, "symmetry": "E (⊥ c)", "relative_intensity": 91, "raman_active": true, "kinetic_energy": "O 91%", "motion": "stretches Ga–O"}, {"frequency_cm-1": 617, "symmetry": "A2 (∥ c)", "relative_intensity": 62, "raman_active": false, "kinetic_energy": "O 85%", "motion": "stretches Ga–O"}, {"frequency_cm-1": 642, "symmetry": "E (⊥ c)", "relative_intensity": 54, "raman_active": true, "kinetic_energy": "O 90%", "motion": "stretches Ga–O"}, {"frequency_cm-1": 655, "symmetry": "A2 (∥ c)", "relative_intensity": 36, "raman_active": false, "kinetic_energy": "O 89%", "motion": "stretches Ga–O"}, {"frequency_cm-1": 659, "symmetry": "A1", "relative_intensity": null, "raman_active": true, "kinetic_energy": "O 91%", "motion": "stretches Ga–O"}, {"frequency_cm-1": 688, "symmetry": "A1", "relative_intensity": null, "raman_active": true, "kinetic_energy": "O 97%", "motion": "stretches Ga–O"}, {"frequency_cm-1": 691, "symmetry": "E (⊥ c)", "relative_intensity": 1, "raman_active": true, "kinetic_energy": "O 89%", "motion": "stretches Ga–O"}, {"frequency_cm-1": 719, "symmetry": "E (⊥ c)", "relative_intensity": 9, "raman_active": true, "kinetic_energy": "O 95%", "motion": "stretches Ga–O"}, {"frequency_cm-1": 739, "symmetry": "A2 (∥ c)", "relative_intensity": 2, "raman_active": false, "kinetic_energy": "O 94%", "motion": "stretches Ga–O"}, {"frequency_cm-1": 756, "symmetry": "A1", "relative_intensity": null, "raman_active": true, "kinetic_energy": "O 95%", "motion": "stretches Ga–O"}]}, "ground_state": {"method": "r²SCAN", "program": "dft", "energy_above_hull_meV_per_atom": 0, "magnetic_order": "none"}, "notes_on_the_results": {"notes": ["The second strongest line, at 488 cm⁻¹, is 94% as strong as the strongest, so a small error could make them change places.", "The Born charges, as means over directions and each element's atoms, are 4.13 for La, 2.87 for Ga, 3.91 for Sn and −2.19 for O. A line's dipole needn't follow from the mean Born charges, since their principal values run from −2.76 to −1.56 for O.", "The lowest vibration at Γ, at 20i cm⁻¹, is too near zero to tell whether the crystal would distort."]}, "run_times": {"this_property": ["r²SCAN DFPT Γ-point phonons, permittivity and Born charges with their ground state (23 atoms, 36 k-points, further k-points of its own for the field's response): 80 s on 16 vCPUs (AMD EPYC)."]}}